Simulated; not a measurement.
{"formula": "ScGaGe2", "space_group": "I4/mmm", "property": "Bader charges", "method": {"name": "r²SCAN, with Bader's analysis of the density", "program": "our DFT code", "known_error": "In our tests on over 100 crystals, our DFT code's and VASP's mean charges of an element differed by 0.01 e in the median, and by about 0.3 e at most, in perchlorates, where our DFT code's match a calculation with all the electrons."}, "notes": ["A Bader charge is not an oxidation state: in a salt it's usually smaller, and in an alloy it also counts how the atoms share the space.", "Our own script averages the atoms' charges, and gives any maximum of the density on a bond between two like atoms of a non-metal or metalloid to those atoms.", "Electrons between the atoms, as in an electride, count as an atom's unless the density has a maximum there."], "values": {"mean_charges_e": {"Sc": 1.44, "Ga": -0.21, "Ge": -0.62}, "mean_basin_volumes_Å3": {"Sc": 11.3, "Ga": 18.0, "Ge": 20.6}}, "structure": {"cell": {"a": 4.026, "c": 8.71}, "sites": [["Sc", "2a", 0, 0, 0], ["Ga", "2b", 0, 0, 0.5], ["Ge", "4d", 0, 0.5, 0.25]], "relaxed_in": "r²SCAN", "starting_structure": "a calculated one from the Alexandria database"}, "ground_state": {"method": "r²SCAN", "program": "our DFT code", "energy_above_hull_meV_per_atom": 147, "magnetic_order": "none"}, "run_times": {"this_property": ["Our DFT code, r²SCAN single point with Bader charges (4 atoms, 3,200 k-points): 21 s on 4 vCPUs (Intel Xeon)."]}}